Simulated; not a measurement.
{"material": "Hf on diamond(001)", "family": "contacts to diamond", "design": {"semiconductor": "diamond", "face": "(001)", "contact": "Hf", "termination": null}, "name": "Hf on diamond(001)", "semiconductor": "diamond", "semiconductor_face": "(001)", "contact": "Hf", "contact_structure": "hcp", "contact_space_group": "P6_3/mmc", "spin": "none, so any magnetic order is left out", "terminating_element": null, "segregated_element": null, "method": "Periodic cells of alternating semiconductor and contact, each with two interfaces and its own orientation of the contact, which takes the strain. The learned potential PET-MAD chose each cell's endings and arrangement. Our DFT code then relaxed all but the semiconductor's middle in r²SCAN (PAW, 480 eV). A barrier joins r²SCAN's Fermi level to the bulk's HSE06 band edges through the electrostatic potential in that middle, with spin–orbit coupling in the valence edge. It and the interface energy are means of the cell's two interfaces. The interface energy is against the bulk semiconductor and the strained contact, whose strain energy is the learned potential's, at the chemical potentials given, which are in the middle of any range that is left free, and against the pure element for any added atoms. That with no reservoir has each cell at the potentials that favour it least, of those that the two crystals allow. A relaxation has settled once its forces are under 0.12 eV/Å and the next step promises under 0.03 eV, or once they are under 0.35 eV/Å and two steps have gained under 0.03 eV.", "check_against_measurements": {"summary": "This method failed its comparison with measurements on such contacts. Against published hole barriers of 38 contacts on bare or terminated diamond, it was 0.62 eV off (root mean square), and 0.31 eV too high on average. The difference between two contacts or terminations was 0.66 eV off, which ties with the 0.67 eV of predicting none. Compounds and interface energies are unchecked. That comparison came before terminated faces were made to keep their order, and a rerun of most of those cases was no better. The calculated gap is 5.30 eV, against a measured 5.47 (as quoted by Baumann and Nemanich, Journal of Applied Physics 83, 2072, 1998). So these values are this method's, and aren't known to be a real contact's.", "properties": {}}, "notes": ["every interface is clean and at 0 K; the search lets the outer 3 to 4 Å of each crystal mix, which for a reactive metal can take up most or all of the contact, as that may be only 11 Å thick", "the search is short and can miss the lowest arrangement, and the barriers have no image lowering or band bending", "the k-mesh is shifted to leave out the zone's centre, so states at a band's very edge aren't sampled; a negative barrier means that the Fermi level lies in the band, and its size is rough", "VASP supplied the band edges' small steps from the k-mesh to the true extrema, and the spin–orbit shift"], "caution": "Some of these results are doubtful; see the notes after them.", "electron_barrier_eV": 3.55, "hole_barrier_eV": 1.74, "hse06_band_gap_eV": 5.3, "interface_energy_J_per_m2": 1.8, "interface_energy_with_no_reservoir_J_per_m2": 1.8, "values_are": "means over the cells", "cells_without_a_result": 0, "barrier_standard_error_eV": 0.32, "barrier_standard_error_is": "from the difference between a cell's two interfaces", "chemical_potentials_against_the_elements_eV": {"C": 0.0, "Hf": 0.0}, "cells": [{"contact_face": "(10-10)", "contact_strains_percent": [5.0, -0.2], "area_angstrom2": 50.7, "formula": "C169Hf30", "electron_barrier_eV": 3.55, "hole_barrier_eV": 1.74, "interface_energy_J_per_m2": 1.8, "rough_electron_barriers_at_the_semiconductors_upper_and_lower_faces_from_the_field_in_its_middle_eV": [3.23, 3.87], "k_mesh": [6, 4, 1], "largest_force_eV_per_angstrom": 0.215, "relaxation_settled": true, "thickest_mixed_layer_angstrom": 1.7, "contact_atoms": 30, "contact_atoms_over_3.6_angstrom_from_the_semiconductors": 15, "structure_from_the_learned_potential": {"lattice_angstrom": [[5.035, 0.0, 0.0], [0.0, 10.071, 0.0], [-0.054, -1.707, 31.96]], "species": ["Hf", "Hf", "Hf", "Hf", "Hf", "Hf", "Hf", "Hf", "Hf", "C", "C", "C", "C", "C", "C", "C", "C", "C", "C", "C", "C", "C", "C", "C", "C", "C", "C", "C", "C", "C", "C", "C", "C", "C", "C", "C", "C", "C", "C", "C", "C", "C", "C", "C", "C", "C", "C", "C", "C", "C", "C", "C", "C", "C", "C", "C", "C", "C", "C", "C", "C", "C", "C", "C", "C", "C", "C", "C", "C", "C", "C", "C", "C", "C", "C", "C", "C", "C", "C", "C", "C", "C", "C", "C", "C", "C", "C", "C", "C", "C", "C", "C", "C", "C", "C", "C", "C", "C", "C", "C", "C", "C", "C", "C", "C", "C", "C", "C", "C", "C", "C", "C", "C", "C", "C", "C", "C", "C", "C", "C", "C", "C", "C", "C", "C", "C", "C", "C", "C", "C", "C", "C", "C", "C", "C", "C", "C", "C", "C", "C", "C", "C", "C", "C", "C", "C", "C", "C", "C", "C", "C", "C", "C", "C", "C", "C", "C", "C", "C", "C", "C", "C", "C", "C", "C", "C", "C", "C", "C", "C", "C", "C", "C", "C", "C", "C", "C", "Hf", "Hf", "Hf", "Hf", "Hf", "Hf", "C", "Hf", "Hf", "Hf", "Hf", "Hf", "Hf", "Hf", "Hf", "Hf", "Hf", "Hf", "Hf", "Hf", "Hf", "Hf"], "cartesian_positions_angstrom": [[3.761, 6.661, -13.81], [3.762, 3.413, -13.78], [3.769, 10.088, -13.604], [1.26, 6.628, -11.679], [1.261, 3.433, -11.671], [1.265, 10.076, -11.537], [3.776, 5.037, -11.107], [3.778, 8.192, -11.095], [3.78, 1.884, -11.087], [5.013, 6.484, -9.89], [5.013, 3.592, -9.887], [2.538, 3.595, -9.878], [2.537, 6.482, -9.882], [2.487, 9.301, -9.618], [0.042, 9.296, -9.624], [2.486, 0.788, -9.614], [0.046, 0.779, -9.622], [1.251, 6.387, -9.043], [1.25, 3.691, -9.041], [3.78, 6.364, -9.005], [3.781, 3.714, -9.005], [3.786, 8.921, -8.836], [3.791, 1.159, -8.837], [1.262, 1.149, -8.794], [1.266, 8.924, -8.802], [1.255, 5.039, -8.139], [3.778, 5.037, -8.072], [1.261, 7.602, -8.04], [1.254, 2.473, -8.041], [3.778, 7.608, -8.024], [3.781, 2.471, -8.021], [3.787, 10.076, -7.851], [1.262, -0.002, -7.822], [2.512, 5.034, -7.204], [0.002, 5.034, -7.2], [2.518, 7.566, -7.135], [0.003, 7.57, -7.135], [5.038, 2.507, -7.132], [2.514, 2.505, -7.143], [2.525, 0.003, -7.01], [0.008, 0.006, -6.995], [0.005, 6.289, -6.268], [2.515, 6.289, -6.266], [2.515, 3.778, -6.271], [0.004, 3.782, -6.27], [-0.006, 8.803, -6.178], [5.042, 1.277, -6.18], [2.515, 8.802, -6.182], [2.524, 1.276, -6.182], [1.262, 6.292, -5.362], [3.778, 6.285, -5.366], [3.774, 3.788, -5.366], [1.258, 3.78, -5.367], [1.269, 1.275, -5.31], [1.257, 8.797, -5.309], [3.769, 8.794, -5.307], [3.783, 1.279, -5.307], [3.774, 5.037, -4.465], [1.263, 5.033, -4.469], [1.26, 2.529, -4.444], [1.261, 7.546, -4.446], [3.775, 2.532, -4.444], [3.775, 7.543, -4.448], [3.776, -0.001, -4.437], [1.258, 0.0, -4.437], [2.518, 7.553, -3.561], [2.518, 0.0, -3.561], [2.518, 2.518, -3.561], [2.518, 5.036, -3.561], [0.0, 7.553, -3.561], [0.0, 0.0, -3.561], [0.0, 2.518, -3.561], [5.036, 5.036, -3.561], [2.518, 8.812, -2.67], [2.518, 1.259, -2.67], [2.518, 3.777, -2.67], [2.518, 6.294, -2.67], [0.0, 8.812, -2.67], [0.0, 1.259, -2.67], [5.036, 3.777, -2.67], [5.036, 6.294, -2.67], [3.777, 6.294, -1.78], [3.777, 8.812, -1.78], [3.777, 1.259, -1.78], [3.777, 3.777, -1.78], [1.259, 6.294, -1.78], [1.259, 8.812, -1.78], [1.259, 1.259, -1.78], [1.259, 3.777, -1.78], [3.777, 7.553, -0.89], [3.777, 10.071, -0.89], [3.777, 2.518, -0.89], [3.777, 5.036, -0.89], [1.259, 7.553, -0.89], [1.259, 10.071, -0.89], [1.259, 2.518, -0.89], [1.259, 5.036, -0.89], [0.0, 5.036, 0.0], [0.0, 7.553, 0.0], [0.0, 0.0, 0.0], [0.0, 2.518, 0.0], [2.518, 5.036, 0.0], [2.518, 7.553, 0.0], [2.518, 0.0, 0.0], [2.518, 2.518, 0.0], [0.0, 6.294, 0.89], [0.0, 8.812, 0.89], [0.0, 1.259, 0.89], [5.036, 3.777, 0.89], [2.518, 6.294, 0.89], [2.518, 8.812, 0.89], [2.518, 1.259, 0.89], [2.518, 3.777, 0.89], [1.259, 3.777, 1.78], [1.259, 6.294, 1.78], [1.259, 8.812, 1.78], [1.259, 1.259, 1.78], [3.777, 3.777, 1.78], [3.777, 6.294, 1.78], [3.777, 8.812, 1.78], [3.777, 1.259, 1.78], [1.259, 5.036, 2.67], [1.259, 7.553, 2.67], [1.259, 0.0, 2.67], [1.259, 2.518, 2.67], [3.777, 5.036, 2.67], [3.777, 7.553, 2.67], [3.777, 0.0, 2.67], [3.777, 2.518, 2.67], [2.518, 2.518, 3.561], [2.518, 5.036, 3.561], [2.518, 7.553, 3.561], [2.518, 0.0, 3.561], [5.036, 2.518, 3.561], [5.036, 5.036, 3.561], [5.036, 7.553, 3.561], [0.0, 0.0, 3.561], [2.506, 1.264, 4.442], [0.015, 1.264, 4.443], [2.511, 8.803, 4.442], [0.011, 8.8, 4.445], [0.015, 3.779, 4.447], [0.01, 6.298, 4.46], [2.514, 3.779, 4.448], [2.514, 6.294, 4.46], [3.778, 1.259, 5.289], [3.775, 8.805, 5.289], [3.783, 3.786, 5.325], [3.777, 6.289, 5.32], [1.268, 1.256, 5.379], [1.264, 8.808, 5.381], [1.262, 3.779, 5.39], [1.261, 6.292, 5.4], [3.783, 0.007, 6.11], [3.778, 2.517, 6.155], [3.781, 7.55, 6.157], [3.773, 5.031, 6.195], [1.264, 10.07, 6.292], [1.264, 7.558, 6.306], [1.261, 2.513, 6.3], [1.261, 5.034, 6.322], [4.94, 0.01, 7.094], [2.622, 0.002, 7.095], [2.605, 2.508, 7.145], [2.614, 7.564, 7.149], [4.952, 7.558, 7.153], [4.948, 2.504, 7.146], [2.591, 5.039, 7.185], [4.959, 5.024, 7.185], [4.613, 8.853, 7.927], [2.951, 8.846, 7.943], [2.94, 1.229, 7.96], [4.604, 1.229, 7.964], [2.866, 3.747, 8.017], [4.675, 3.738, 8.022], [2.892, 6.324, 8.039], [4.657, 6.315, 8.044], [1.225, 8.058, 9.322], [1.252, 4.972, 9.398], [1.246, 1.852, 9.464], [3.772, 9.917, 9.892], [3.75, 3.391, 10.211], [3.722, 6.558, 10.316], [4.933, 8.29, 11.023], [1.208, 9.952, 11.878], [1.2, 6.732, 12.141], [1.2, 3.422, 12.103], [3.702, 1.605, 12.738], [3.695, 4.993, 12.938], [3.67, 8.417, 12.864], [1.199, 1.602, 14.71], [1.196, 5.05, 14.849], [1.195, 8.402, 14.826], [3.715, 3.292, 15.514], [3.716, 6.735, 15.624], [3.716, 10.056, 15.611], [1.189, 3.298, 17.468], [1.194, 6.735, 17.605], [1.196, 10.031, 17.579]]}, "structure_relaxed_in_r2scan": {"lattice_angstrom": [[5.035, 0.0, 0.0], [0.0, 10.071, 0.0], [-0.065, -1.682, 31.978]], "species": ["Hf", "Hf", "Hf", "Hf", "Hf", "Hf", "Hf", "Hf", "Hf", "C", "C", "C", "C", "C", "C", "C", "C", "C", "C", "C", "C", "C", "C", "C", "C", "C", "C", "C", "C", "C", "C", "C", "C", "C", "C", "C", "C", "C", "C", "C", "C", "C", "C", "C", "C", "C", "C", "C", "C", "C", "C", "C", "C", "C", "C", "C", "C", "C", "C", "C", "C", "C", "C", "C", "C", "C", "C", "C", "C", "C", "C", "C", "C", "C", "C", "C", "C", "C", "C", "C", "C", "C", "C", "C", "C", "C", "C", "C", "C", "C", "C", "C", "C", "C", "C", "C", "C", "C", "C", "C", "C", "C", "C", "C", "C", "C", "C", "C", "C", "C", "C", "C", "C", "C", "C", "C", "C", "C", "C", "C", "C", "C", "C", "C", "C", "C", "C", "C", "C", "C", "C", "C", "C", "C", "C", "C", "C", "C", "C", "C", "C", "C", "C", "C", "C", "C", "C", "C", "C", "C", "C", "C", "C", "C", "C", "C", "C", "C", "C", "C", "C", "C", "C", "C", "C", "C", "C", "C", "C", "C", "C", "C", "C", "C", "C", "C", "C", "Hf", "Hf", "Hf", "Hf", "Hf", "Hf", "C", "Hf", "Hf", "Hf", "Hf", "Hf", "Hf", "Hf", "Hf", "Hf", "Hf", "Hf", "Hf", "Hf", "Hf", "Hf"], "cartesian_positions_angstrom": [[3.771, 6.688, -13.855], [3.771, 3.366, -13.803], [3.772, 10.087, -13.661], [1.258, 6.644, -11.717], [1.258, 3.423, -11.699], [1.26, 10.073, -11.591], [3.776, 5.034, -11.138], [3.776, 8.219, -11.107], [3.776, 1.855, -11.094], [5.015, 6.467, -9.901], [5.014, 3.602, -9.895], [2.537, 3.603, -9.895], [2.536, 6.466, -9.902], [2.481, 9.288, -9.635], [0.035, 9.288, -9.635], [2.481, 0.782, -9.632], [0.035, 0.782, -9.632], [1.258, 6.375, -9.048], [1.258, 3.697, -9.042], [3.775, 6.361, -9.0], [3.775, 3.71, -8.994], [3.775, 8.919, -8.824], [3.775, 1.151, -8.821], [1.258, 1.152, -8.813], [1.258, 8.918, -8.815], [1.264, 5.036, -8.147], [3.78, 5.036, -8.094], [1.258, 7.593, -8.055], [1.258, 2.477, -8.052], [3.778, 7.592, -8.03], [3.779, 2.478, -8.027], [3.773, 10.07, -7.852], [1.254, -0.001, -7.835], [2.517, 5.036, -7.209], [0.009, 5.037, -7.211], [2.514, 7.564, -7.145], [0.004, 7.565, -7.142], [5.039, 2.506, -7.139], [2.515, 2.507, -7.143], [2.514, -0.003, -7.008], [-0.004, -0.002, -7.007], [0.004, 6.289, -6.274], [2.516, 6.291, -6.276], [2.514, 3.781, -6.275], [0.006, 3.782, -6.276], [-0.0, 8.795, -6.186], [5.035, 1.273, -6.189], [2.518, 8.794, -6.189], [2.52, 1.274, -6.192], [1.261, 6.287, -5.369], [3.777, 6.286, -5.368], [3.778, 3.781, -5.372], [1.26, 3.782, -5.366], [1.261, 1.274, -5.318], [1.26, 8.795, -5.313], [3.775, 8.796, -5.314], [3.776, 1.276, -5.316], [3.777, 5.032, -4.468], [1.259, 5.035, -4.465], [1.259, 2.526, -4.449], [1.259, 7.542, -4.449], [3.777, 2.526, -4.449], [3.777, 7.544, -4.449], [3.777, 0.002, -4.438], [1.259, 0.001, -4.44], [2.518, 7.553, -3.561], [2.518, 0.0, -3.561], [2.518, 2.518, -3.561], [2.518, 5.036, -3.561], [0.0, 7.553, -3.561], [0.0, 0.0, -3.561], [0.0, 2.518, -3.561], [5.036, 5.036, -3.561], [2.518, 8.812, -2.67], [2.518, 1.259, -2.67], [2.518, 3.777, -2.67], [2.518, 6.294, -2.67], [0.0, 8.812, -2.67], [0.0, 1.259, -2.67], [5.036, 3.777, -2.67], [5.036, 6.294, -2.67], [3.777, 6.294, -1.78], [3.777, 8.812, -1.78], [3.777, 1.259, -1.78], [3.777, 3.777, -1.78], [1.259, 6.294, -1.78], [1.259, 8.812, -1.78], [1.259, 1.259, -1.78], [1.259, 3.777, -1.78], [3.777, 7.553, -0.89], [3.777, 10.071, -0.89], [3.777, 2.518, -0.89], [3.777, 5.036, -0.89], [1.259, 7.553, -0.89], [1.259, 10.071, -0.89], [1.259, 2.518, -0.89], [1.259, 5.036, -0.89], [0.0, 5.036, 0.0], [0.0, 7.553, 0.0], [0.0, 0.0, 0.0], [0.0, 2.518, 0.0], [2.518, 5.036, 0.0], [2.518, 7.553, 0.0], [2.518, 0.0, 0.0], [2.518, 2.518, 0.0], [0.0, 6.294, 0.89], [0.0, 8.812, 0.89], [0.0, 1.259, 0.89], [5.036, 3.777, 0.89], [2.518, 6.294, 0.89], [2.518, 8.812, 0.89], [2.518, 1.259, 0.89], [2.518, 3.777, 0.89], [1.259, 3.777, 1.78], [1.259, 6.294, 1.78], [1.259, 8.812, 1.78], [1.259, 1.259, 1.78], [3.777, 3.777, 1.78], [3.777, 6.294, 1.78], [3.777, 8.812, 1.78], [3.777, 1.259, 1.78], [1.259, 5.036, 2.67], [1.259, 7.553, 2.67], [1.259, 0.0, 2.67], [1.259, 2.518, 2.67], [3.777, 5.036, 2.67], [3.777, 7.553, 2.67], [3.777, 0.0, 2.67], [3.777, 2.518, 2.67], [2.518, 2.518, 3.561], [2.518, 5.036, 3.561], [2.518, 7.553, 3.561], [2.518, 0.0, 3.561], [5.036, 2.518, 3.561], [5.036, 5.036, 3.561], [5.036, 7.553, 3.561], [0.0, 0.0, 3.561], [2.511, 1.263, 4.444], [0.007, 1.263, 4.444], [2.509, 8.81, 4.444], [0.007, 8.81, 4.444], [0.007, 3.779, 4.456], [0.009, 6.29, 4.456], [2.511, 3.779, 4.457], [2.509, 6.289, 4.455], [3.775, 1.266, 5.284], [3.775, 8.809, 5.284], [3.777, 3.781, 5.313], [3.777, 6.29, 5.308], [1.259, 1.256, 5.379], [1.259, 8.82, 5.38], [1.258, 3.774, 5.398], [1.26, 6.296, 5.398], [3.769, 0.005, 6.112], [3.776, 2.518, 6.15], [3.777, 7.551, 6.142], [3.776, 5.035, 6.186], [1.256, 10.075, 6.304], [1.259, 7.564, 6.305], [1.26, 2.508, 6.31], [1.261, 5.035, 6.324], [4.935, 0.007, 7.089], [2.609, -0.002, 7.108], [2.612, 2.51, 7.14], [2.617, 7.558, 7.134], [4.94, 7.563, 7.129], [4.94, 2.51, 7.14], [2.604, 5.035, 7.175], [4.951, 5.035, 7.176], [4.606, 8.852, 7.927], [2.972, 8.836, 7.946], [2.948, 1.227, 7.96], [4.594, 1.228, 7.957], [2.921, 3.741, 8.027], [4.627, 3.738, 8.03], [2.923, 6.325, 8.024], [4.634, 6.331, 8.027], [1.228, 8.1, 9.316], [1.249, 5.022, 9.336], [1.246, 1.92, 9.352], [3.811, 9.965, 9.913], [3.762, 3.558, 10.318], [3.747, 6.526, 10.312], [4.964, 8.309, 11.011], [1.172, 10.017, 11.895], [1.18, 6.741, 12.142], [1.203, 3.425, 12.174], [3.684, 1.626, 12.752], [3.663, 5.043, 13.029], [3.657, 8.463, 12.805], [1.195, 1.612, 14.736], [1.191, 5.064, 14.89], [1.216, 8.42, 14.792], [3.698, 3.286, 15.542], [3.719, 6.778, 15.631], [3.716, 10.069, 15.608], [1.19, 3.294, 17.5], [1.191, 6.781, 17.595], [1.19, 10.05, 17.578]]}}], "notes_on_the_results": {"notes": ["in its cell the two crystals have mixed, so the interface isn't abrupt: the barrier there is that of the mixed layer found, and not of the contact's own crystal and face, and the interface energy includes the heat of that reaction, as far as this thin cell and short search let it go"]}, "run_times": ["structure search with the learned potential PET-MAD, 2 runs (170 to 199 atoms): 845 to 849 s each on 16 vCPUs (Intel Xeon).", "r²SCAN relaxation in our DFT code (199 atoms): 828 s on 16 vCPUs (AMD EPYC).", "r²SCAN single point in our DFT code (199 atoms): 2,217 s on 16 vCPUs (Intel Xeon)."]}